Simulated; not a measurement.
{"material": "amorphous Hf₆₀La₄₀ oxynitride with 13% N", "family": "amorphous high-κ oxides", "design": {"base": "Hf", "second": "La", "second_percent": 40, "third": null, "third_percent": 0, "fourth": null, "fourth_percent": 0, "nitrogen": 13}, "nominal_atomic_percent": {"Hf": 22.3, "La": 14.87, "N": 8.17, "O": 54.66}, "method": "One cell of this glass, which learned potentials quenched from the melt and DFT then relaxed. One cell's values scatter about the glass's. Springs kept the hot anions from pairing. So fast a quench leaves more disorder than a real glass has, and the composition may really crystallise or unmix. VASP then calculated the cells in r²SCAN+rVV10 at one k-point, without spin. A cell counts as relaxed if no force is over 0.15 eV/Å. A learned potential proposes how the ions follow a strain or a field, and directions in which it slides are pinned. That can leave one cell's modulus a fifth too high. The moduli are Voigt's averages, an upper bound. Neighbours are counted within 1.32 times the cation's usual distance to its three nearest anions, and their means are over the cations. The mean bond length averages each kind of bond's median. The formation energy is from the elements' crystals and molecules, whose runs had their own cutoff and k-meshes, with no correction. The electrons' responses are plain r²SCAN's. The spectrum is of independent electrons on a finer mesh, with the empty bands raised by HSE06's shift. Tauc's line is fitted where α is 30,000 to 200,000 per cm, and no gap is given where it ends well below the cells' lowest transitions. The index is at 633 nm, from ε∞ in a finite field, with that spectrum's dispersion.", "check_against_measurements": {"summary": "Against measurements on dense films and bulk glasses of oxides and oxynitrides, this method's mean error, and its root-mean-square error in a change, were: density 1% low and 5% (45 cases); Young's modulus 18% low and 21% (29 cases); index 1% high and 3% (34 cases); dielectric constant κ 3% low and 37% (76 cases); Tauc gap 13% low and 23% (31 cases, and 1 with no value). Over amorphous materials of all sorts, they were 1% high and 2% for 50 bond lengths, and 1% high and 13% for 53 coordination numbers. No formation energy or thermal conductivity was compared.", "properties": {"density": {"bar": "met", "least_change_taken_as_resolved": "12%"}, "Young's modulus": {"bar": "missed, with an error in a change of 21% (23% among films), against a bar of 11% and 64% for predicting no change", "least_change_taken_as_resolved": "26%"}, "refractive index": {"bar": "missed, with an error in a change of 4.1% among films, against a bar of 3.5% and 19% for predicting no change", "least_change_taken_as_resolved": "7%"}, "dielectric constant κ": {"bar": "missed, with an error in a change of 37% (45% among films), against a bar of 15% and 90% for predicting no change", "least_change_taken_as_resolved": "57%"}, "Tauc gap": {"bar": "missed, with an error in a change of 23%, against a bar of 9% and 39% for predicting no change", "least_change_taken_as_resolved": "26%"}, "mean bond length": {"bar": "missed, with an error in a change of 2.7% among films, against a bar of 2% and 22% for predicting no change", "least_change_taken_as_resolved": "4%"}, "mean coordination number": {"bar": "missed, with an error in a change of 13% (15% among films), against a bar of 10% and 69% for predicting no change", "least_change_taken_as_resolved": "17%"}}}, "known_limit": "In the comparison with measurements, five of nine films with much La or Zr had a calculated κ of 1.6 to 1.8 times the measured one, though two of LaLuO₃ had a third too little. So a rise in κ that comes from adding either may not be real.", "atoms_in_the_cell": {"Hf": 22, "La": 14, "N": 8, "O": 53}, "density_g_per_cm3": 8.429, "youngs_modulus_gpa": 133.857, "mean_coordination": 6.583, "mean_bond_length_angstrom": 2.278, "formation_energy_ev_per_atom": -3.487, "static_dielectric_constant": 23.728, "refractive_index": 2.199, "tauc_gap_ev": 4.248, "bulk_modulus_gpa": 120.358, "shear_modulus_gpa": 50.91, "electronic_dielectric_constant": 4.65, "hse06_gap_between_levels_at_gamma_ev": 4.095, "failures": [], "structure_from_the_learned_potential": {"cubic_cell_side_angstrom": 11.068, "positions_angstrom": {"Hf": [[0.983, 7.558, 7.835], [9.641, 10.087, 8.779], [9.708, 7.579, 10.733], [7.564, 5.086, 5.048], [7.692, 10.77, 5.14], [6.074, 4.549, 10.426], [9.719, 8.615, 5.961], [2.033, 7.805, 4.315], [6.076, 2.672, 6.188], [6.723, 2.441, 2.286], [0.998, 4.545, 9.333], [4.223, 10.304, 6.153], [3.507, 9.893, 9.288], [3.551, 2.299, 7.923], [9.068, 3.927, 0.755], [0.532, 10.53, 3.755], [7.107, 6.637, 1.248], [6.381, 1.33, 9.927], [4.032, 1.598, 0.759], [0.993, 9.165, 0.887], [6.623, 7.961, 4.399], [3.562, 6.845, 10.578]], "La": [[9.049, 2.44, 7.906], [0.779, 4.424, 5.864], [6.575, 8.589, 9.146], [4.247, 9.241, 2.0], [0.799, 0.607, 6.757], [9.988, 6.587, 3.22], [9.654, 2.302, 4.012], [3.158, 1.867, 4.031], [0.529, 1.252, 10.788], [8.881, 5.892, 7.97], [1.481, 4.496, 1.805], [4.187, 6.217, 7.061], [8.272, 10.63, 1.277], [4.768, 5.149, 3.183]], "N": [[7.003, 4.283, 1.253], [6.26, 0.985, 0.909], [5.853, 9.746, 4.992], [10.408, 9.516, 10.615], [6.525, 3.49, 4.265], [0.02, 9.316, 7.444], [10.503, 0.858, 8.738], [4.736, 9.156, 7.768]], "O": [[4.705, 1.193, 5.732], [4.498, 3.833, 6.902], [8.834, 2.078, 1.463], [7.903, 8.356, 0.409], [10.846, 10.663, 1.921], [8.37, 9.886, 6.925], [8.846, 8.058, 8.842], [3.66, 0.349, 2.265], [0.019, 8.551, 4.423], [1.931, 5.46, 7.751], [7.598, 3.119, 9.908], [10.344, 4.124, 2.36], [10.98, 6.519, 9.413], [3.848, 7.427, 3.637], [7.711, 10.848, 9.678], [10.651, 6.789, 6.539], [0.857, 1.432, 3.873], [2.62, 7.854, 0.916], [2.368, 7.604, 6.267], [4.823, 2.981, 10.33], [2.265, 2.475, 6.381], [9.501, 4.692, 4.844], [6.267, 8.159, 2.413], [2.18, 2.414, 1.024], [4.876, 5.91, 9.218], [1.852, 9.275, 2.791], [5.115, 6.06, 0.77], [7.563, 6.22, 3.26], [5.725, 6.225, 5.204], [7.375, 4.238, 6.907], [9.989, 10.883, 4.987], [8.397, 8.982, 4.189], [11.031, 7.49, 1.27], [4.709, 2.871, 2.23], [1.107, 6.116, 3.832], [2.416, 10.29, 5.118], [10.533, 4.269, 7.98], [2.522, 7.985, 9.165], [10.547, 2.45, 6.09], [8.104, 7.104, 5.907], [9.078, 6.024, 1.016], [7.702, 0.807, 3.401], [4.471, 0.428, 10.108], [2.252, 5.31, 10.771], [2.018, 2.776, 9.151], [7.44, 6.084, 10.076], [10.771, 3.658, 10.703], [3.028, 0.257, 7.798], [4.727, 8.713, 10.589], [7.762, 1.508, 6.087], [5.694, 1.788, 8.061], [2.075, 10.477, 10.791], [2.801, 4.142, 3.774]]}}, "structure_relaxed_by_dft": {"cubic_cell_side_angstrom": 11.041, "positions_angstrom": {"Hf": [[1.05, 7.497, 7.792], [9.628, 9.992, 8.831], [9.598, 7.307, 10.647], [7.421, 5.117, 5.105], [7.742, 10.779, 5.118], [6.382, 4.368, 10.148], [9.685, 8.615, 6.007], [2.151, 7.958, 4.318], [5.995, 2.617, 6.171], [6.72, 2.415, 2.21], [1.07, 4.503, 9.329], [4.203, 10.339, 6.123], [3.418, 9.838, 9.244], [3.582, 2.227, 8.104], [9.067, 4.177, 0.755], [0.414, 10.488, 3.687], [6.902, 6.725, 1.38], [6.283, 1.126, 9.857], [3.94, 1.81, 0.669], [0.867, 9.027, 0.853], [6.468, 8.019, 4.421], [3.697, 6.877, 10.626]], "La": [[9.044, 2.387, 7.865], [0.949, 4.336, 5.83], [6.582, 8.563, 8.869], [4.25, 9.336, 1.865], [0.808, 0.602, 6.761], [9.977, 6.593, 3.371], [9.582, 2.396, 3.989], [3.06, 1.838, 3.879], [0.46, 1.301, 10.891], [9.043, 5.775, 7.768], [1.457, 4.747, 1.741], [4.212, 6.182, 7.222], [8.064, 10.301, 1.267], [4.676, 5.109, 3.283]], "N": [[6.865, 4.371, 1.068], [6.166, 0.934, 0.888], [5.916, 9.831, 5.097], [10.138, 9.292, 10.7], [6.474, 3.5, 4.237], [0.063, 9.268, 7.497], [10.452, 0.814, 8.82], [4.641, 9.119, 7.705]], "O": [[4.623, 1.258, 5.535], [4.547, 3.785, 7.125], [8.733, 2.356, 1.53], [7.62, 8.046, 0.046], [10.634, 10.561, 1.893], [8.364, 9.892, 7.004], [8.854, 7.881, 8.708], [3.554, 0.426, 2.067], [0.062, 8.556, 4.472], [2.015, 5.377, 7.724], [7.542, 2.724, 9.759], [10.341, 4.327, 2.414], [0.012, 6.454, 9.325], [4.097, 7.768, 3.762], [7.618, 10.653, 9.694], [10.707, 6.782, 6.432], [0.774, 1.4, 3.824], [2.611, 7.886, 0.854], [2.438, 7.504, 6.236], [4.854, 3.028, 10.117], [2.264, 2.493, 6.519], [9.38, 4.756, 4.903], [6.499, 8.554, 2.363], [2.112, 2.531, 1.129], [5.388, 6.121, 9.406], [1.788, 9.302, 2.71], [4.894, 6.417, 1.2], [7.256, 6.267, 3.337], [5.593, 6.223, 5.334], [7.281, 4.216, 6.943], [9.962, 10.815, 5.065], [8.371, 8.945, 4.229], [0.053, 7.193, 1.119], [4.681, 2.952, 2.173], [1.267, 6.287, 3.688], [2.414, 10.213, 5.065], [10.666, 4.12, 7.957], [2.632, 7.84, 9.092], [10.54, 2.434, 6.024], [8.001, 7.129, 5.91], [8.886, 6.197, 1.286], [7.687, 0.804, 3.342], [4.215, 0.581, 10.002], [2.452, 5.298, 10.663], [2.017, 2.669, 9.321], [8.35, 5.293, 9.995], [10.834, 3.781, 10.807], [3.013, 0.228, 7.719], [4.732, 8.848, 10.508], [7.747, 1.561, 6.03], [5.635, 1.495, 7.931], [1.85, 10.317, 10.64], [2.703, 4.118, 3.881]]}}, "run_times": ["melt and quench on the learned potential PET-MAD-S 1.6 (with VASP's single points, to correct its pressure), 6 runs (97 to 102 atoms): 7,153 to 8,413 s each on 4 vCPUs (AMD EPYC).", "r²SCAN+rVV10 relaxation in VASP, 6 runs (97 to 102 atoms): 671 to 6,062 s each on 16 vCPUs (AMD EPYC, Intel Xeon).", "r²SCAN response to a field in VASP, 4 runs (97 to 102 atoms): 1,719 to 3,729 s each on 16 vCPUs (AMD EPYC, Intel Xeon).", "r²SCAN+rVV10 force constants in VASP, 4 runs (97 to 102 atoms): 971 to 2,112 s each on 16 vCPUs (AMD EPYC).", "r²SCAN+rVV10 elastic constants in VASP, 6 runs (97 to 102 atoms): 1,459 to 4,939 s each on 16 vCPUs (AMD EPYC).", "HSE06 levels in VASP, 4 runs (97 to 102 atoms): 407 to 566 s each on 16 vCPUs (AMD EPYC, Intel Xeon).", "r²SCAN optical spectrum in VASP, 4 runs (97 to 102 atoms): 1,508 to 2,242 s each on 16 vCPUs (AMD EPYC)."]}